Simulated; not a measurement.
{"formula": "V6MoMn5", "space_group": "Immm", "property": "relaxed structure and formation energy", "method": {"name": "r²SCAN", "program": "dft", "known_error": "On magnetic metals in our tests, it missed measured formation enthalpies by 0.08 eV per atom and volumes by 2% on average. Its competing phases and elements may have used any of our builds. Put on one zero, their energies agreed within 0.13 meV per atom in nine of ten, but about one magnetic run in fifty ended in another state."}, "notes": ["A learned potential took the relaxation's first steps, and DFT finished it. No distortion of lower symmetry was looked for, except any that an order of spins or orbitals brings, so the crystal may be unstable against one.", "The hull is built from a list of measured and predicted phases of these elements, in the same method. Most of those were relaxed by a learned potential and then loosely by DFT, which in a few left the potential's cell as it was.", "In our tests the cohesive energies of 22 transition metals missed by 0.4 eV per atom on average, and a compound carries its elements' errors in proportion.", "The states at the Fermi level are averaged over about 0.1 eV.", "A label such as V1 counts that element's sites, in the structure's order.", "The formation energy is relative to bcc V, bcc Mo and antiferromagnetic δ-Mn (lower in r²SCAN than its usual form).", "Our list of phases has no other structure of this formula, so none was compared.", "r²SCAN can give a metal moments that are too large, or that the real one lacks, and can choose the wrong order.", "r²SCAN's large moments on V made several metals' volumes over 5% too large in our tests."], "caution": "Some of these results are doubtful; see the notes after them.", "structure": {"cell": {"a": 4.221, "b": 6.003, "c": 12.663}, "sites": [["V", "4g", 0, 0.2521, 0], ["V", "8l", 0, 0.2488, 0.3325], ["Mo", "2b", 0, 0.5, 0.5], ["Mn", "2c", 0.5, 0.5, 0], ["Mn", "4i", 0, 0, 0.1695], ["Mn", "4j", 0.5, 0, 0.3335]], "relaxed_in": "r²SCAN", "before_relaxation": {"source": "a calculated one from the Alexandria database", "space_group": "Immm", "cell": {"a": 4.113, "b": 5.83, "c": 12.356}, "sites": [["V", "4g", 0, 0.257, 0], ["V", "8l", 0, 0.2467, 0.3306], ["Mo", "2b", 0, 0.5, 0.5], ["Mn", "2c", 0.5, 0.5, 0], ["Mn", "4i", 0, 0, 0.1703], ["Mn", "4j", 0.5, 0, 0.3334]]}}, "values": {"formation_energy_eV_per_atom": -0.193, "energy_above_hull_meV_per_atom": 15, "cohesive_energy_eV_per_atom": 4.34, "band_gap_eV": 0.0, "states_at_fermi_level_per_eV_per_atom": 0.48, "unenhanced_sommerfeld_coefficient_mJ_per_K2_per_mol_of_atoms": 1.13, "density_g_per_cm3": 7.0, "volume_Å3_per_atom": 13.37, "magnetic_order": "ferrimagnetic", "kind_of_order_is_decided_in_this_method": true, "net_moment_μB_per_formula_unit": 1.2, "dimensions_of_bonding": 3, "is_polar": false, "nearest_neighbours_Å": {"V–Mn": 2.55, "V–Mo": 2.6}, "neighbours": {"V1": "6 Mn (4 at 2.58 and 2 at 2.63 Å), 2 Mo at 2.60 Å and 6 V (1 at 2.98, 4 at 2.99 and 1 at 3.03 Å)", "V2": "7 Mn (1 at 2.55 and 6 at 2.59 Å), 1 Mo at 2.60 Å and 6 V (2 at 2.97, 3 at 2.99 and 1 at 3.02 Å)", "Mo": "8 V at 2.60 Å and 6 Mn (2 at 3.00 and 4 at 3.01 Å)", "Mn1": "8 V (4 at 2.58 and 4 at 2.59 Å), 4 Mn at 2.98 Å and 2 Mo at 3.00 Å", "Mn2": "8 V (2 at 2.55, 4 at 2.59 and 2 at 2.63 Å), 4 Mn (2 at 2.96 and 2 at 3.00 Å) and 2 Mo at 3.01 Å", "Mn3": "8 V (2 at 2.58 and 6 at 2.59 Å) and 6 Mn (2 at 2.96, 2 at 2.98 and 2 at 3.00 Å)"}, "lowest_mixture_of_other_formulas": [{"formula": "VMn", "space_group": "Pm-3m", "share_of_atoms": 0.833, "formation_energy_eV_per_atom": -0.224, "structure_is_from": "the Materials Project"}, {"formula": "VMo", "space_group": "Pm-3m", "share_of_atoms": 0.167, "formation_energy_eV_per_atom": -0.13, "structure_is_from": "OQMD"}], "energy_above_that_mixture_meV_per_atom": 15}, "notes_on_the_results": {"notes": ["A non-collinear magnetic order, of which none was calculated, is likely to be lower."]}, "run_times": {"relaxation_and_ground_state": ["The learned potential PET-OMat, first guess at the structure, which DFT may not use (12 atoms): 8 s on 4 vCPUs (Intel Xeon).", "r²SCAN single point (12 atoms, 64 k-points, spin-polarised): 31 s on 4 vCPUs (AMD EPYC).", "r²SCAN single point, 8 runs (12 atoms, spin-polarised, light settings): from 34 s (243 k-points) to 5.0 min (320 k-points) on 16 vCPUs (AMD EPYC), summing to 26 min.", "r²SCAN relaxation, 4 runs: from 11 s (12 atoms, 243 k-points, 6 steps) to 81 s (24 atoms, 150 k-points, spin-polarised, 10 steps) on 16 vCPUs (AMD EPYC), summing to 2.4 min.", "r²SCAN single point, 2 runs (12 atoms): 14 s (320 k-points, light settings) and 35 s (576 k-points) on 4 vCPUs (AMD EPYC).", "r²SCAN single point, 80 runs (spin-polarised): from 8 s (12 atoms, 243 k-points, light settings) to 38 s (24 atoms, 160 k-points, light settings) on 16 vCPUs (AMD EPYC), summing to 24 min.", "r²SCAN relaxation (24 atoms, 150 k-points, spin-polarised, 11 steps): 24 min on 16 vCPUs (AMD EPYC).", "r²SCAN single point with band energies (12 atoms, 540 k-points, bands at 235 k-points, spin-polarised): 27 s on 16 vCPUs (AMD EPYC).", "Together these used 21 vCPU-hours."]}}